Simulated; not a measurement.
{"series": "cyclo[C(CHCH3)CCHCHCH]*, on the clean faces of conductors", "what_changes": "the face", "about": "These values are gathered from the members' own records, and the series may have further members that aren't given here. A pair of members is compared in the methods that have both. The methods disagree on it if two put it in opposite orders, each by more than any stated margin, and it's otherwise too close to tell if one is within that margin. Signs are counted likewise. A percentage is null where the mean size is within the margin. Agreement between methods doesn't show that they're right.", "quantities": [{"quantity": "the energy of 7 CH4(g) → cyclo[C(CHCH3)CCHCHCH]* + 10.5 H2(g), in eV", "methods_and_checks": ["Plane-wave PAW DFT. rev-vdW-DF2 made the structures and vibrations, from starts that learned potentials proposed, and r²SCAN+rVV10, optB88-vdW and RPBE are single points on those structures. optB88-vdW is close kin to rev-vdW-DF2, so their agreement shows little, and RPBE has no dispersion, so it binds large fragments too weakly. A star marks what is adsorbed. Each fragment is alone in its cell on a clean face, where a film that grows is crowded and rough. Energies are electronic, with no zero-point energy unless they say so. Against 9 binding energies of H, O and small molecules on Ru, Rh and Ir, derived from measurements, the mean absolute error was 0.33 eV (29% of the mean size) in rev-vdW-DF2, 0.49 (43%) in r²SCAN+rVV10, 0.33 (29%) in optB88-vdW and 0.29 (25%) in RPBE. In rev-vdW-DF2, all of them were too strong. RPBE's error is mostly that of NH₃ and two alkanes, which it binds too weakly or not at all. In rev-vdW-DF2, 7 differences between them of over 0.2 eV (0.61 on average) were 25% off, and 100% had the right sign. So rev-vdW-DF2 missed our pass mark (0.2 eV and 25%, with differences under 50% off and 85% right in sign). Trends between faces are barely tested. No measured case had a halogen, a precursor or a large ligand, or was on Mo or a compound."], "members": [{"member": "NiSi(111)", "rev-vdW-DF2": 6.25, "r²SCAN+rVV10": 6.97, "optB88-vdW": 6.23, "RPBE": 8.4}, {"member": "NiSi₂(111)", "rev-vdW-DF2": 6.89, "r²SCAN+rVV10": 7.73, "optB88-vdW": 6.85, "RPBE": 8.99}, {"member": "Ru(10-15)", "rev-vdW-DF2": 5.03, "r²SCAN+rVV10": 5.64, "optB88-vdW": 5.23, "RPBE": 7.94}], "agreement": {"margin": 0.05, "all methods but RPBE": {"on_each_member's_sign": {"agree": 3, "disagree": 0}, "on_each_pair's_order": {"agree": 3, "disagree": 0}}, "all methods": {"on_each_member's_sign": {"agree": 3, "disagree": 0}, "on_each_pair's_order": {"agree": 3, "disagree": 0}}, "r²SCAN+rVV10 against rev-vdW-DF2": {"on_each_member's_sign": {"agree": 3, "disagree": 0}, "on_each_pair's_order": {"agree": 3, "disagree": 0}, "mean_difference": 0.723, "mean_absolute_difference_as_percent_of_the_mean_size": 11.9, "mean_absolute_difference_in_changes_between_members_as_percent_of_their_mean_size": 12.4}, "optB88-vdW against rev-vdW-DF2": {"on_each_member's_sign": {"agree": 3, "disagree": 0}, "on_each_pair's_order": {"agree": 3, "disagree": 0}, "mean_difference": 0.0467, "mean_absolute_difference_as_percent_of_the_mean_size": 1.4, "mean_absolute_difference_in_changes_between_members_as_percent_of_their_mean_size": 12.9}, "RPBE against rev-vdW-DF2": {"on_each_member's_sign": {"agree": 3, "disagree": 0}, "on_each_pair's_order": {"agree": 3, "disagree": 0}, "mean_difference": 2.39, "mean_absolute_difference_as_percent_of_the_mean_size": 39.4, "mean_absolute_difference_in_changes_between_members_as_percent_of_their_mean_size": 43.5}}}]}